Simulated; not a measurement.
{"formula": "LiPuF4", "space_group": "I4_1/a", "property": "magnetic ground state among collinear orders", "method": {"name": "r²SCAN", "program": "dft", "known_error": "On compounds of Ce, Yb and the actinides in our tests, it told rightly whether a magnet has a net moment or is an antiferromagnet in 29 of 41, and gave moments to 30 of 43 that have no magnetic order."}, "notes": ["The moments are spins alone, and a site's is that within a sphere whose radius is about 0.4 of its atom's shortest bond.", "The values with spin–orbit coupling rest on a further run, with no atom moved and the spins started along c. All the others leave it out. A small change in an actinide's spin doesn't show that the coupling matters little.", "A partly filled 5f shell has several states in r²SCAN, and a calculation can end in one that is up to 0.1 eV per atom above the lowest, with another gap and another ranking of the magnetic orders.", "The moments on plutonium are the spins alone, without the orbital moment, which opposes the spin and is usually as large or larger. The real moments on plutonium, and their order, may be quite different, or they may vanish. With five 5f electrons plutonium's real moment is about 1 μB at most, and with six it is zero, so a larger spin here doesn't mean a larger real moment.", "r²SCAN puts the filled 5f levels of plutonium too high and the empty ones too low, so the real gap may be much wider than r²SCAN's, as it was by 1.5 to 2 eV in our tests of three dioxides.", "With spin–orbit coupling a gap in r²SCAN is usually too narrow, so it needn't be nearer the real one than the gap without."], "caution": "Some of these results are doubtful; see the notes after them.", "structure": {"origin_choice": 2, "cell": {"a": 5.272, "c": 11.392}, "sites": [["Li", "4a", 0, 0.25, 0.125], ["Pu", "4b", 0, 0.25, 0.625], ["F", "16f", 0.1603, 0.0189, 0.7916]], "relaxed_in": "r²SCAN", "starting_structure": "a calculated one from the Alexandria database"}, "values": {"magnetic_order": "antiferromagnetic", "kind_of_order_is_decided_in_this_method": true, "net_moment_μB_per_formula_unit": 0.0, "site_moments_μB": {"Pu": [4.45, -4.45]}, "with_spin_orbit": {"sizes_of_spin_moments_μB": {"Pu": 4.28}}, "without_it_on_the_same_k_points": {"sizes_of_spin_moments_μB": {"Pu": 4.45}}, "list_of_orders_from_another_structure_or_filling": [{"order": "spins opposed in 3/4 of the Pu–Pu pairs at 3.87 Å and half at 5.27 Å", "energy_meV_per_magnetic_atom": -192}, {"order": "spins opposed in half of the Pu–Pu pairs at 3.87 Å and half at 5.27 Å", "energy_meV_per_magnetic_atom": -191}, {"order": "spins opposed in half of the Pu–Pu pairs at 3.87 Å and none at 5.27 Å", "energy_meV_per_magnetic_atom": -190}, {"order": "spins opposed in half of the Pu–Pu pairs at 3.87 Å and all at 5.27 Å", "energy_meV_per_magnetic_atom": -190}, {"order": "the ground state's order (spins opposed in all of the Pu–Pu pairs at 3.87 Å and none at 5.27 Å)", "energy_meV_per_magnetic_atom": -38}, {"order": "parallel spins", "energy_meV_per_magnetic_atom": 0}]}, "ground_state": {"method": "r²SCAN", "program": "dft", "energy_above_hull_meV_per_atom": 46}, "notes_on_the_results": {"notes": ["By their coarse meshes of k-points, the list's energies can be several meV off.", "Spins are opposed in all of the Pu–Pu pairs at 3.88 Å and in none at 5.27 Å. The spins form alternating (001) layers, 2.8 Å apart.", "This is the lowest state found from 12 collinear starts. The list's distances and energies, per Pu, are from rougher runs with fewer k-points, on the structure to which parallel spins first relaxed. With the two compared states relaxed and with the full k-points, this state lies 4.7 meV per Pu below parallel spins. The order that is lowest in the list ends 1.6 meV per Pu above this one. The list leaves out further states, from −189 up. In the list, the states at −38 and 0 are metals.", "Parallel spins gain 198 meV per Pu on leaving the crystal's symmetry, under which the electrons share a degenerate level's orbitals equally. That comes from filling some of those orbitals rather than others, together with the distortion, and mostly from the filling if the atoms hardly move. The comparison of the orders allows for it.", "Spin–orbit coupling, which the search of orders leaves out, splits an f shell's levels by itself, so the real crystal may gain nothing by distorting.", "A distortion to a lower symmetry strains the crystal by up to 0.8% and shifts atoms by up to 0.06 Å, which is averaged out in the structure that is given. Before that averaging, Pu has 8 F at 2.35 to 2.44 Å.", "The list is from before parallel spins gained 198 meV per Pu, so its differences hold much of that gain, and aren't couplings of the spins."]}}